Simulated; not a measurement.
{"formula": "Ba2ThPuO6", "space_group": "C2/m", "property": "relaxed structure and formation energy", "method": {"name": "r²SCAN+U (U = 1 eV on Pu)", "program": "dft", "known_error": "On 18 oxides and halides of Np and Pu in our tests, each left out of the fit of its elements' energies, it missed measured formation enthalpies by 0.04 eV per atom on average, but, partly against estimated enthalpies, it put some halides 0.05 to 0.27 too low."}, "notes": ["A learned potential took the relaxation's first steps, and DFT finished it. No distortion of lower symmetry was looked for, except any that an order of spins or orbitals brings, so the crystal may be unstable against one.", "The values with spin–orbit coupling rest on a further run, with no atom moved and the spins started along c. All the others leave it out.", "The hull is built from a list of measured and predicted phases of these elements, in the same method. Most of those were relaxed by a learned potential and then loosely by DFT, which in a few left the potential's cell as it was.", "The energies of the metals with a U, and of O₂, F₂ and Cl₂, each have a shift that is fitted to measured formation enthalpies.", "The density takes Pu's mass number as 244.", "A label such as O1 counts that element's sites, in the structure's order.", "The formation energy is relative to bcc Ba, fcc Th, Pu's fitted energy and O₂'s fitted energy.", "The moments on plutonium are the spins alone, without the orbital moment, which opposes the spin and is usually as large or larger. The real moments on plutonium, and their order, may be quite different, or they may vanish.", "Thorium and plutonium have no stable isotopes, so this crystal is radioactive.", "The formation energy isn't corrected for spin–orbit coupling.", "In our tests on NpO₂ and PuO₂, the gap in r²SCAN+U was 0.9 to 1.4 eV too narrow (against the measured gaps in McCleskey et al., J. Appl. Phys. 113, 013515, 2013).", "r²SCAN+U can choose the wrong magnetic order, or give one to a crystal that really has none."], "caution": "Some of these results are doubtful; see the notes after them.", "values": {"formation_energy_eV_per_atom": -3.544, "energy_above_hull_meV_per_atom": 10, "band_gap_eV": 1.79, "gap_is_direct": false, "least_direct_gap_eV": 1.96, "density_g_per_cm3": 7.99, "volume_Å3_per_atom": 17.61, "magnetic_order": "ferromagnetic", "kind_of_order_is_decided_in_this_method": false, "net_moment_μB_per_formula_unit": 4.0, "band_gap_with_spin_orbit_eV": 1.92, "dimensions_of_bonding": 3, "is_polar": false, "nearest_neighbours_Å": {"Pu–O": 2.24, "Th–O": 2.31, "Ba–O": 2.69}, "neighbours": {"Ba": "12 O (5 at 2.69 to 2.80 and 7 at 3.20 to 3.64 Å) [distorted BaO₁₂ cuboctahedron]", "Th": "6 O (4 at 2.31 and 2 at 2.32 Å) [ThO₆ octahedron]", "Pu": "6 O (4 at 2.24 and 2 at 2.25 Å) [PuO₆ octahedron, angles 87 to 93°]", "O1": "1 Pu at 2.25 Å, 1 Th at 2.32 Å and 3 Ba (1 at 2.69 and 2 at 3.20 Å)", "O2": "1 Pu at 2.24 Å, 1 Th at 2.31 Å and 4 Ba (2 at 2.78 to 2.80 and 2 at 3.51 to 3.54 Å)"}, "shortest_distances_of_other_pairs_Å": {"Ba–Pu": 3.79, "Ba–Th": 3.8}, "lowest_mixture_of_other_formulas": [{"formula": "BaPuO3", "space_group": "Pnma", "share_of_atoms": 0.5, "formation_energy_eV_per_atom": -3.381, "structure_is_from": "the Materials Project"}, {"formula": "Ba2ThO4", "space_group": "Pbam", "share_of_atoms": 0.35, "formation_energy_eV_per_atom": -3.483, "structure_is_from": "Alexandria"}, {"formula": "ThO2", "space_group": "Fm-3m", "share_of_atoms": 0.15, "formation_energy_eV_per_atom": -4.293, "structure_is_from": "the Materials Project"}], "energy_above_that_mixture_meV_per_atom": 10}, "structure": {"cell": {"a": 10.892, "b": 6.269, "c": 6.329, "beta": 125.43}, "sites": [["Ba", "4i", 0.251, 0, 0.7641], ["Th", "2a", 0, 0, 0], ["Pu", "2d", 0, 0.5, 0.5], ["O", "4i", 0.2539, 0, 0.3427], ["O", "8j", 0.0524, 0.2547, 0.7993]], "relaxed_in": "r²SCAN+U (U = 1 eV on Pu)", "before_relaxation": {"source": "a calculated one from the Alexandria database", "space_group": "I4/m", "cell": {"a": 6.278, "c": 9.061}, "sites": [["Ba", "4d", 0, 0.5, 0.25], ["Th", "2a", 0, 0, 0], ["Pu", "2b", 0, 0, 0.5], ["O", "4e", 0, 0, 0.2541], ["O", "8h", 0.1958, 0.3136, 0]]}}, "notes_on_the_results": {"notes": ["Another state ties with parallel spins, which are shown by convention.", "The lowest orders that were compared lie within 1 meV per magnetic atom of each other, so in this method the crystal would order only below about 10 K, if at all, unless other pairs of spins couple more strongly.", "The crystal's relaxation moved far from the starting structure.", "The crystal's relaxation began in space group I4/m with 10 atoms in the primitive cell, and didn't keep that symmetry.", "Through its 12 O, Ba shares faces with 6 Ba, 4 Th and 4 Pu, and corners with 12 Ba. Through its 6 O, Th shares faces with 8 Ba, and corners with 6 Pu. Through its 6 O, Pu shares faces with 8 Ba, and corners with 6 Th.", "No other structure of this formula was found to lie lower.", "The magnetic order is undecided, since the lowest states are too close to rank with confidence.", "The gap depends on the order: in r²SCAN+U and on the same k-points, another state, with opposed spins and no net moment, has a gap that is 0.15 eV wider.", "Occupations of the f shells' natural orbitals, out of 1 for each spin, with U = 1 eV on Pu: Pu, majority 0.99 × 4, 0.17, 0.16, 0.12 and minority 0.12 × 2, 0.11, 0.04 × 3, 0.00. These 5f orbitals are found without spin–orbit coupling, which would mix them, so the real states are combinations of them.", "The electrons with a U may settle in several states, and this is the lowest that a search found in this cell. The orbitals with a U have less symmetry than the starting structure, and the atoms were free to follow. An order of f orbitals can distort a crystal far more here than it really does.", "The band gap is indirect, from the zone-boundary point k = (1, 0, 0) to the zone-boundary point k = (1, 0, −0.5). Both edges of the gap belong to the majority spin. The least direct gap within one spin lies at a point near k = (0, 0.57, 0). Here k is in the reciprocal axes of the conventional cell."]}, "run_times": {"relaxation_and_ground_state": ["The learned potential PET-OMat, first guess at the structure, which DFT may not use (10 atoms): 10 s on 4 vCPUs (AMD EPYC).", "r²SCAN+U single point, 11 runs (10 atoms, spin-polarised): from 28 s (4×4×4 k-mesh) to 2.5 min (60 k-points) on 4 vCPUs, summing to 9.2 min.", "r²SCAN+U single point, 6 runs (20 atoms, spin-polarised): from 13 s (24 k-points, light settings) to 96 s (108 k-points) on 16 vCPUs, summing to 3.5 min.", "r²SCAN+U search for the lowest filling of the orbitals, 3 runs (10 atoms, spin-polarised, light settings): from 45 s (3×3×3 k-mesh) to 1.9 min (16 k-points) on 4 vCPUs (Intel Xeon), summing to 3.9 min.", "r²SCAN+U relaxation, 4 runs (10 atoms, spin-polarised): from 34 s (60 k-points, 5 steps) to 4.2 min (4×4×4 k-mesh, 12 steps) on 16 vCPUs, summing to 8.8 min.", "r²SCAN+U single point with band energies, 2 runs (10 atoms, 6×6×6 k-mesh, spin-polarised): 53 s (bands at 89 k-points) and 68 s (bands at 229 k-points) on 16 vCPUs (Intel Xeon).", "r²SCAN+U single point with band energies (10 atoms, 60 k-points, bands at 19 k-points, spin-polarised): 52 s on 4 vCPUs (Intel Xeon).", "r²SCAN+U+SOC single point with band energies, 2 runs (10 atoms, 60 k-points): 2.8 min (bands at 19 k-points) and 13 min (with a search for the band edges over many further k-points) on 16 vCPUs (Intel Xeon).", "Together these used 9.0 vCPU-hours."]}}